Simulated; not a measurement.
{"fragment": "Al(CH3)Br", "formula": "AlCH3Br", "face": "Mo(110)", "about": "Part of a network of reactions for the thermal atomic layer deposition of Mo on itself. The slab was cut from the crystal at rev-vdW-DF2's lattice (a = 3.149 Å), and is 6.7 Å thick, with its lowest 50% of atoms held. In rev-vdW-DF2's tests of this slab with Cl, CO and an adatom, a finer k-mesh than the energies' moved an energy of adsorption by up to 0.03 eV (1.5%), a wider cell (where the site was the same) by 0.02 eV (0.8%), and more held layers by 0.02 eV (0.9%), where the percentages are of those energies' mean size. ", "method": "Plane-wave PAW DFT. rev-vdW-DF2 made the structures and vibrations, from starts that learned potentials proposed, and r²SCAN+rVV10, optB88-vdW and RPBE are single points on those structures. optB88-vdW is close kin to rev-vdW-DF2, so their agreement shows little, and RPBE has no dispersion, so it binds large fragments too weakly. A star marks what is adsorbed. Each fragment is alone in its cell on a clean face, where a film that grows is crowded and rough. Energies are electronic, with no zero-point energy unless they say so. The slab is Mo64, with its lowest 32 atoms held, in a cell of 1.12 nm² by 25 Å, with a dipole correction. Its k-mesh is 2×2 shifted for structures and 3×3 for energies, which are extrapolated from a Gaussian smearing of 0.2 eV. Each energy had a search for lower electronic states. rev-vdW-DF2's also tested for a magnet, and the other methods have spin only where it found one. Free molecules and solids were relaxed in rev-vdW-DF2 too, in cells and meshes of their own, and each method has one cutoff for them and the slab. Atoms count as bonded within 1.22 times the sum of their covalent radii plus 0.1 Å, and hollows of different stacking aren't told apart. Wavenumbers are with the slab held still, so by the reduced mass the stretch of a bond to one of its atoms is too low, by up to about half where that atom is much the lighter.", "search": "The learned potential PET-MAD relaxed 112 starts, which were made by docking it at random sites. It then tried 64 changes to the lowest. Another learned potential relaxed 144 more starts. DFT relaxed 7 of the proposed structures.", "known_errors": ["Against 9 binding energies of H, O and small molecules on Ru, Rh and Ir, derived from measurements, the mean absolute error was 0.33 eV (29% of the mean size) in rev-vdW-DF2, 0.49 (43%) in r²SCAN+rVV10, 0.33 (29%) in optB88-vdW and 0.29 (25%) in RPBE. In rev-vdW-DF2, all of them were too strong. RPBE's error is mostly that of NH₃ and two alkanes, which it binds too weakly or not at all. In rev-vdW-DF2, 7 differences between them of over 0.2 eV (0.61 on average) were 25% off, and 100% had the right sign. So rev-vdW-DF2 missed our pass mark (0.2 eV and 25%, with differences under 50% off and 85% right in sign). Trends between faces are barely tested. No measured case had a halogen, a precursor or a large ligand, or was on Mo or a compound.", "In all 26 whole reactions that were checked against tabulated enthalpies (of metal halides, carbonyls and RuO₄), all four methods put the way from the gaseous precursor to the film too far uphill, by a mean 1.6 to 1.9 eV a molecule (47% to 57% of the mean size). Their spread doesn't show this error, and how it's shared among the steps is unknown.", "A random 75 early fragments were searched again, about three times as hard and from another seed. In rev-vdW-DF2 that found a state over 0.1 eV lower (3% of a mean formation energy) in 6 of them, by at most 0.8 eV. The larger ones among them had had about 50 to 65 starts on PET-MAD, where later ones have 112."], "first_starts_that_became_something_else_on_PET-MAD": {"Al(CH3)* + Br*": 101, "AlBr* + CH3*": 6, "Al* + CH3* + Br*": 2}, "formation_energy_eV": {"reaction": "Al(solid) + HBr(g) + CH4(g) → Al(CH3)Br* + H2(g)", "rev-vdW-DF2": -2.7, "r²SCAN+rVV10": -2.87, "optB88-vdW": -2.82, "RPBE": -1.85, "range": "1.02 eV, 40% of their mean size (0.17 eV without RPBE)", "signs": "agree"}, "in_rev-vdW-DF2": {"bonded": "Al to 3 Mo; Br to 3 Mo", "bonds_to_the_slab_Å": {"Al1–Mo(s)": [2.63, 2.7, 2.94], "Br2–Mo(s)": [2.67, 2.7, 2.75]}, "own_bonds_Å": {"Al1–C3": 1.96, "C3–H4": 1.1, "C3–H5": 1.1, "C3–H6": 1.1}, "bader_charge_e": -0.06, "bader_charges_e": {"Al1": 1.18, "Br2": -0.54, "C3": -0.73, "H4": 0.01, "H5": 0.01, "H6": 0.01}, "work_function_eV": {"clean": 4.84, "with_it": 4.57}, "d_band_centre_of_the_bonded_atoms_when_clean_eV": -0.21, "largest_move_of_a_slab_atom_Å": 0.11, "wavenumbers_cm-1": "54 65 74 84 98 103 115 151 223 623 627 637 1163 1393 1394 2933 3014 3020", "poses_and_their_eV_above_it_on_the_structures_mesh": [["Al to 3 Mo; Br to 3 Mo", 0.0], ["Al to 4 Mo; C to 1 Mo", 0.84], ["Al to 4 Mo; C to 1 Mo; H to 1 Mo", 0.9]], "structure_Å": "Al1 0.00 0.00 2.16; Br2 -3.09 -0.34 2.15; C3 -0.07 0.08 4.12; H4 0.94 0.26 4.52; H5 -0.73 0.90 4.46; H6 -0.45 -0.86 4.55; Mo(s) -1.63 -1.26 0.07; Mo(s) 1.06 -1.25 0.02; Mo(s) 0.14 1.43 -0.04; Mo(s) -2.61 1.39 0.07; Mo(s) -4.45 -1.19 0.02"}, "doubts": ["Some of these results are doubtful; see the notes after them."], "notes_on_the_results": {"doubts": ["It is 0.84 eV higher in rev-vdW-DF2 in the lowest pose found with no bond past the usual limit.", "In DFT 1 of its 7 starts didn't stay whole, and the lowest of those became AlBr* + CH3*, so this minimum may be a high and short-lived one, whose energy is no guide to how strongly the face binds it."]}, "run_times": ["a search for a fragment's poses with the learned potential PET-MAD (70 atoms): 429 s on 16 vCPUs (Intel Xeon).", "relaxations with a learned potential, and not DFT (70 atoms): 26 s on one shared H100.", "rev-vdW-DF2 relaxation of a slab, 8 runs (64 to 70 atoms): 29 to 341 s each on 16 vCPUs (AMD EPYC, Intel Xeon).", "rev-vdW-DF2 single point on a slab, with a search for lower electronic states, 3 runs (64 to 70 atoms): 20 to 1,921 s each on 16 vCPUs (AMD EPYC, Intel Xeon).", "r²SCAN+rVV10 single point on a slab, with a search for lower electronic states, 2 runs (64 to 70 atoms): 157 to 166 s each on 16 vCPUs (AMD EPYC).", "optB88-vdW single point on a slab, with a search for lower electronic states, 2 runs (64 to 70 atoms): 41 to 75 s each on 16 vCPUs (AMD EPYC, Intel Xeon).", "RPBE single point on a slab, with a search for lower electronic states, 2 runs (64 to 70 atoms): 45 to 61 s each on 16 vCPUs (AMD EPYC, Intel Xeon).", "rev-vdW-DF2 force constants of an adsorbate by finite differences in the DFT code (70 atoms): 555 s on 16 vCPUs (AMD EPYC)."]}